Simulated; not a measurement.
{"formula": "Li2Ag2ZnF6", "space_group": "C2/m", "property": "orbital make-up of the electronic states", "method": {"name": "r²SCAN, with Löwdin's projections of the states", "program": "our DFT code", "known_error": "In our tests on 61 crystals, our DFT code and VASP agreed within 0.05 eV on a centre and 1 point on a share nine times in ten, but another choice of orbitals often changes a share by 10 to 60% of itself, and typically moves a centre by 0.1 eV, or by 0.3 for an early metal's d and 0.7 for a metal's p."}, "notes": ["Our DFT code projects the states on free atoms' orbitals, made orthogonal by Löwdin's method, and our own script averages over energy, so counts and shares are approximate.", "A shell's centre is the mean energy of the middle 80% of its filled states, over all its element's atoms, and its marks are the means around their 10% and 90% points. Its count includes its share of the bonds, so a formally empty shell has one too.", "What a shell has below the lowest energy that is counted, as in the 2s bands of N, O and F, is left out, so its count can be short.", "In our tests against measurement (in arXiv:1505.05245 and arXiv:2007.11150), r²SCAN put the d states of Zn and Cd 1.6 to 3.2 eV too high.", "Energies are from the valence-band top, and states are counted down to −12 eV, or −17 for Zn 3d. A shell may have gaps between its marks, so its centre is a mean and needn't be a level. Weight in a distant band can pull a mark far out, and the centre too.", "The shares of the highest filled and the lowest empty state are means over any states that are degenerate with them. Those within 0.3 eV can differ, since a flatter band nearby can outweigh that state.", "The remaining notes are on the crystal's structure and ground state.", "r²SCAN puts Cu's and Ag's filled d levels too high, so such a compound's gap is typically 1 to 2 eV too narrow, and can close."], "caution": "Some of these results are doubtful; see the notes after them.", "values": {"filled_shells": {"Ag 4d": {"electrons_per_atom": 9.9, "centre_eV": -1.05, "lower_mark_eV": -2.9, "upper_mark_eV": -0.3}, "Zn 3d": {"electrons_per_atom": 10.0, "centre_eV": -3.83, "lower_mark_eV": -5.3, "upper_mark_eV": -1.7}, "F 2p": {"electrons_per_atom": 5.8, "centre_eV": -3.45, "lower_mark_eV": -5.1, "upper_mark_eV": -1.5}}, "shares_within_0.3_eV_of_the_valence_band_top_percent": {"Ag 4d": 69, "F 2p": 27, "Zn 3d": 3, "the rest": 1}, "shares_within_0.3_eV_of_the_conduction_band_bottom_percent": {"F 2p": 9, "Ag 4d": 4, "the rest": 87}, "shares_of_the_highest_filled_state_percent": {"Ag 4d": 63, "F 2p": 31, "Zn 3d": 5}, "shares_of_the_lowest_empty_state_percent": {"F 2p": 6, "Ag 4d": 4, "the rest": 89}}, "structure": {"cell": {"a": 5.154, "b": 8.856, "c": 6.063, "beta": 107.94}, "sites": [["Li", "4g", 0, 0.3354, 0], ["Ag", "4h", 0, 0.1709, 0.5], ["Zn", "2a", 0, 0, 0], ["F", "4i", 0.2624, 0, 0.8131], ["F", "8j", 0.2285, 0.1698, 0.1877]], "relaxed_in": "r²SCAN", "starting_structure": "a calculated one from the Alexandria database"}, "ground_state": {"method": "r²SCAN", "program": "our DFT code", "energy_above_hull_meV_per_atom": 30, "magnetic_order": "none"}, "notes_on_the_results": {"notes": ["The rest of the states lies in shells that aren't named, such as most elements' outer s, or in no orbital, as between the atoms. At the conduction-band bottom it is so large that the named shells are a poor description. Most metals' empty p shells aren't projected on, so their neighbours' counts and shares take in part of that weight."]}, "run_times": {"this_property": ["Our DFT code, r²SCAN single point with density of states (11 atoms, 180 k-points, 1,690-point k-mesh for the density of states): 10 s on 16 vCPUs (AMD EPYC)."]}}